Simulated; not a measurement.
{"formula": "LiUSn2S5", "space_group": "Cmc2_1", "property": "altermagnetism and spin splitting", "method": {"name": "r²SCAN+rVV10", "program": "dft", "known_error": "Its classing of a given order agreed with a second analysis for all 137 antiferromagnets in our tests, so it is as sure as the calculated order and structure."}, "notes": ["The values leave out spin–orbit coupling.", "The remaining notes are on the crystal's structure and ground state.", "A partly filled 5f shell has several states in r²SCAN, and a calculation can end in one that is up to 0.1 eV per atom above the lowest, with another gap and another ranking of the magnetic orders.", "The moments on uranium are the spins alone, without the orbital moment, which opposes the spin and is usually as large or larger. The real moments on uranium, and their order, may be quite different, or they may vanish.", "r²SCAN puts the filled 5f levels of uranium too high and the empty ones too low, so the real gap may be much wider than r²SCAN's.", "The ground state's band edges weren't searched for again with spin–orbit coupling, so its gap with that may be too wide. The ground state's two gaps alone don't show whether spin–orbit coupling has inverted the bands.", "r²SCAN+rVV10 can choose the wrong magnetic order, or give one to a crystal that really has none."], "values": {"is_altermagnet": false, "largest_spin_moment_within_a_sphere_μB": 1.22, "best_other_order_less_best_altermagnet_meV_per_magnetic_atom": -7.2}, "structure": {"cell": {"a": 3.973, "b": 17.21, "c": 12.738}, "sites": [["Li", "4a", 0, 0.0546, 0], ["U", "4a", 0, 0.2848, 0.4298], ["Sn", "4a", 0, 0.3952, 0.8073], ["Sn", "4a", 0, 0.4057, 0.1795], ["S", "4a", 0, 0.0044, 0.175], ["S", "4a", 0, 0.1322, 0.4459], ["S", "4a", 0, 0.1978, 0.0595], ["S", "4a", 0, 0.2353, 0.7932], ["S", "4a", 0, 0.4334, 0.3916]], "relaxed_in": "r²SCAN+rVV10", "starting_structure": "a calculated one from the Alexandria database"}, "ground_state": {"method": "r²SCAN+rVV10", "program": "dft", "energy_above_hull_meV_per_atom": 81, "magnetic_order": "antiferromagnetic"}, "notes_on_the_results": {"notes": ["In the calculated order, spins are opposed in all of the U–U pairs at 3.97 Å. The real crystal's pattern can be another.", "It isn't an altermagnet, since a translation takes one spin's atoms to the other's, which makes the two spins' bands the same at every k-point. Of the orders that were searched, the best altermagnet lies 7.2 meV per U higher. That compares the best order of each sort on the structure and k-points of the search's rougher runs, and so leaves out what each gains by relaxing."]}}